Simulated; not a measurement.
{"formula": "NaAgPbCl4", "space_group": "Imma", "property": "refractive index and optical absorption", "method": {"name": "r²SCAN with spin–orbit coupling, by independent particles, with the shift that would give HSE06's gap without the coupling, and without excitons, local fields or phonons", "program": "dft", "known_error": "In our tests it missed 15 measured gaps of compounds of Tl, Pb or Bi by 0.4 eV on average, mostly too low, and eight refractive indices were 4% too high."}, "notes": ["Each transition is smeared by 0.1 eV, which limits how well an onset is placed.", "In our tests on five halides of Tl or Pb, HSE06's gap with the coupling was 0.4 to 1.0 eV narrower than the measured one.", "The remaining notes are on the crystal's structure and ground state.", "r²SCAN+rVV10 puts Cu's and Ag's filled d levels too high, so such a compound's gap is typically 1 to 2 eV too narrow, and can close.", "With spin–orbit coupling a gap in r²SCAN+rVV10 is usually too narrow, so it needn't be nearer the real one than the gap without."], "structure": {"cell": {"a": 7.91, "b": 8.494, "c": 11.267}, "sites": [["Na", "4c", 0.25, 0.25, 0.25], ["Ag", "4e", 0, 0.25, 0.6575], ["Pb", "4a", 0, 0, 0], ["Cl", "8h", 0, 0.023, 0.2535], ["Cl", "8i", 0.2491, 0.25, 0.0009]], "relaxed_in": "r²SCAN+rVV10", "starting_structure": "a calculated one from the Alexandria database"}, "values": {"refractive_index_at_long_wavelengths": 1.9, "electronic_permittivity": 3.61, "refractive_index_at_589_nm": 1.96, "refractive_index_at_589_nm_by_polarisation": {"along a": 1.94, "along b": 1.98, "along c": 1.96}, "birefringence_at_long_wavelengths": 0.041, "birefringence_at_589_nm": 0.042, "abbe_number": 20, "onset_of_direct_absorption_at_1_per_μm_eV": 3.92, "onset_above_band_gap_eV": 0.16, "onset_of_direct_absorption_at_10_per_μm_eV": 4.12, "direct_absorption_at_589_nm_per_μm": 0, "efficiency_of_an_ideal_solar_cell_0.5_μm_thick_by_direct_absorption_percent": 0.1}, "ground_state": {"method": "r²SCAN+rVV10", "program": "dft", "energy_above_hull_meV_per_atom": 62, "magnetic_order": "none"}, "notes_on_the_results": {"notes": ["Every transition is moved up by 0.72 eV, which without the coupling would make the least direct gap 4.38 eV, as in HSE06. The coupling narrows r²SCAN's least direct gap by 0.46 eV, to 3.20 eV, which the shift makes 3.92 eV. It narrows r²SCAN's band gap by 0.45 eV, and the same change turns the 4.22 eV in HSE06 into 3.76 eV.", "The polarisations' onsets lie close together: their spread, from where one reaches 1 per μm to where all do, is 0.04 eV.", "Up to 11 eV, the mean ε₂, smoothed by 0.1 eV, has peaks of 2.4 at 4.8 eV, 4.1 at 6.2 eV and 3.7 at 8.3 eV.", "Without the coupling, by the same functional and shift, absorption would reach 1 per μm at 4.39 eV, which is 0.17 eV above its band gap of 4.22 eV; the spread between polarisations would be 0.22 eV; the index at 589 nm would be 1.92; the Abbe number would be 24.6; a film's efficiency would be 0.0%."]}, "run_times": {"this_property": ["r²SCAN single point, 2 runs (14 atoms): 6 s (3×3×3 k-mesh) and 12 s (5×5×5 k-mesh) on 4 vCPUs (AMD EPYC).", "r²SCAN single point with band energies (14 atoms, 3×3×3 k-mesh, bands at 55 k-points): 5 s on 16 vCPUs (AMD EPYC).", "r²SCAN single point with band energies, 2 runs (14 atoms, 3×3×3 k-mesh): 8 s (bands at 10 k-points) and 12 s (bands at 33 k-points) on 4 vCPUs (AMD EPYC).", "HSE06 single point with band energies (14 atoms, 16 k-points, bands at 4 k-points): 12 s on 16 vCPUs (AMD EPYC).", "r²SCAN+SOC single point with band energies (14 atoms, 3×3×3 k-mesh, with a search for the band edges over many further k-points): 23 s on 16 vCPUs (Intel Xeon).", "r²SCAN+SOC single point with independent-particle optics (14 atoms, 4×4×4 k-mesh, 12×12×12 k-mesh for the optics, 276 bands): 6.8 min on 16 vCPUs (AMD EPYC).", "r²SCAN single point with independent-particle optics (14 atoms, 4×4×4 k-mesh, 12×12×12 k-mesh for the optics, 138 bands): 65 s on 16 vCPUs (Intel Xeon).", "r²SCAN single point with independent-particle optics (14 atoms, 48 k-points, 138 bands, k·p interpolation between the k-points): 75 s on 4 vCPUs (Intel Xeon).", "Together these used 2.4 vCPU-hours."]}}